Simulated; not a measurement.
{"formula": "CaAgMgF6", "space_group": "P4_2nm", "property": "magnetic ground state among collinear orders", "method": {"name": "r²SCAN", "program": "dft", "known_error": "On insulators without a U in our tests, it told rightly whether a magnet has a net moment or is an antiferromagnet in 124 of 135, missed measured ordered moments by 0.4 μB on average, and gave an order to 9 of 22 that really have none. Its competing phases and elements may have used any of our builds. Put on one zero, their energies agreed within 0.13 meV per atom in nine of ten, but about one magnetic run in fifty ended in another state."}, "notes": ["The moments are spins alone, and a site's is that within a sphere whose radius is about 0.4 of its atom's shortest bond.", "A label such as F2 counts that element's sites, in the structure's order."], "caution": "Some of these results are doubtful; see the notes after them.", "structure": {"cell": {"a": 4.888, "c": 10.283}, "sites": [["Ag", "2a", 0, 0, 0], ["Ca", "2a", 0, 0, 0.3279], ["Mg", "2a", 0, 0, 0.6662], ["F", "4c", 0.185, 0.185, 0.8129], ["F", "4c", 0.1958, 0.1958, 0.5108], ["F", "4c", 0.2173, 0.2173, 0.1653]], "relaxed_in": "r²SCAN", "starting_structure": "a calculated one from the Alexandria database"}, "values": {"magnetic_order": "antiferromagnetic", "kind_of_order_is_decided_in_this_method": true, "net_moment_μB_per_formula_unit": 0.0, "site_moments_μB": {"Ag": [0.6, -0.6], "F2": [0.11, -0.11], "F3": [0.04, -0.04]}, "list_of_orders": [{"order": "the ground state's order (spins opposed in half of the Ag–Ag pairs at 4.89 Å and half at 6.20 Å)", "energy_meV_per_magnetic_atom": -6.6}, {"order": "parallel spins", "energy_meV_per_magnetic_atom": 0}, {"order": "spins opposed in none of the Ag–Ag pairs at 4.89 Å and half at 6.20 Å", "energy_meV_per_magnetic_atom": 0.1}, {"order": "spins opposed in all of the Ag–Ag pairs at 4.89 Å and half at 6.20 Å", "energy_meV_per_magnetic_atom": 0.2}]}, "ground_state": {"method": "r²SCAN", "program": "dft", "energy_above_hull_meV_per_atom": 86}, "notes_on_the_results": {"notes": ["By their coarse meshes of k-points, the list's energies can be several meV off.", "Spins are opposed in half of the Ag–Ag pairs at 4.89 Å and in half at 6.20 Å. The spins form (100) layers 2.4 Å apart, two up and two down.", "This is the lowest state found from eight collinear starts. The list's distances and energies, per Ag, are from rougher runs with fewer k-points, on the structure relaxed from parallel spins. With the full k-points, and relaxed only where that promised a gain, this state lies 6.6 meV per Ag below parallel spins. Relaxing this order promised next to no gain, so its structure is the one to which the parallel start relaxed. The list leaves out further states, from +0.2 up.", "Without a U, the gap in r²SCAN of a compound with moments on an open d shell can be several times too narrow."]}}